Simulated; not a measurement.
{"formula": "Tl3PbCd2F9", "space_group": "P-3m1", "property": "electric field gradients and quadrupole couplings", "method": {"name": "r²SCAN", "program": "dft", "known_error": "In our tests on 74 crystals, 83 quadrupole couplings of various elements lay typically 10% from the measured ones, and within 25% four times in five, though small ones can be far off."}, "notes": ["The gradients are for atoms at rest. Vzz is the tensor's principal value of largest size. A site's number counts its element's sites in the structure's order.", "Spin–orbit coupling is left out, which can move the gradients at and beside Tl and Pb. In our tests it moved some heavy elements' by next to nothing, and Bi's in Bi₂Se₃ by over half.", "We haven't compared a gradient at Tl1, Tl2 and Pb with measurement, so the known error doesn't cover it.", "The remaining notes are on the crystal's structure and ground state.", "Without spin–orbit coupling, the gap in r²SCAN of a halide of Tl or Pb is typically about 10% too narrow.", "With spin–orbit coupling a gap in r²SCAN is usually too narrow, so it needn't be nearer the real one than the gap without."], "values": {"sites": {"Tl1": {"Vzz_1e21_V_per_m2": -4.15, "asymmetry": 0.0}, "Tl2": {"Vzz_1e21_V_per_m2": -0.51, "asymmetry": 0.0}, "Pb": {"Vzz_1e21_V_per_m2": -14.4, "asymmetry": 0.0}, "Cd": {"Vzz_1e21_V_per_m2": 2.37, "asymmetry": 0.0, "Vzz_axis": "along c"}, "F1": {"Vzz_1e21_V_per_m2": 6.04, "asymmetry": 0.44}, "F2": {"Vzz_1e21_V_per_m2": 5.68, "asymmetry": 0.15}}}, "structure": {"cell": {"a": 6.296, "c": 8.206}, "sites": [["Tl", "1a", 0, 0, 0], ["Tl", "2d", "1/3", "2/3", 0.2665], ["Pb", "1b", 0, 0, 0.5], ["Cd", "2d", "1/3", "2/3", 0.8359], ["F", "3e", 0.5, 0, 0], ["F", "6i", 0.1629, 0.8371, 0.6989]], "relaxed_in": "r²SCAN", "starting_structure": "a calculated one from the Alexandria database"}, "ground_state": {"method": "r²SCAN", "program": "dft", "energy_above_hull_meV_per_atom": 40, "magnetic_order": "none"}, "run_times": {"this_property": ["r²SCAN single point with electric field gradients (15 atoms, 144 k-points): 17 s on 4 vCPUs (Intel Xeon)."]}}